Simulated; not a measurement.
{"property": "binding energies and charge levels of a defect pair", "host": "cuprite Cu₂O", "formula": "Cu2O", "space_group": "Pn-3m", "defect": "Cl on a site of O next to an interstitial H", "symbol": "Cl_O–H_i", "method": "The defects' values and the gaps are calculated by DFT, and not measured. The main ones are the hybrid HSE06's, with r²SCAN's beside them where those were obtained. The program is the DFT code, a plane-wave PAW code, at 420 eV, with one mean-value k-point in each supercell. In every functional the cell is held at r²SCAN's lattice, and the host's sites and the distances between them are r²SCAN's. At each charge r²SCAN relaxed many starts in the small cell (sites, bonds made or broken, spins and random moves), and the best of those in the main cell. HSE06 then relaxed the best few at the charges that might be stable, with further starts where a carrier might settle on one atom. Charged cells have Kumagai and Oba's correction (Phys. Rev. B 89, 195205), by our own code, with the static permittivity. Band edges are the perfect crystal's in the same functional, a hybrid's from a coarse mesh plus r²SCAN's change to a fine one, and they aren't shifted to the measured gap. As a check of the size, r²SCAN's lowest structures were relaxed again in the large cell. There is no spin–orbit coupling, dispersion term or vibrational energy. Each run's spin is collinear and fixed. Open shells with no net spin were tried only on dangling bonds in a covalent crystal, or where some moments had turned over by themselves. Holes on separate anions were mostly tried only with parallel spins, so their net spin is undecided.", "known_error": "Against 60 measured levels of pairs, most of them in Si and none a deep one in an oxide, this method's HSE06 missed by 0.09 eV on average and by at most 0.42, so close levels or spins may be in the wrong order, and 14 of the 60 came out metastable or at or beyond a band's edge. Against 18 measured binding energies HSE06 missed by 0.21 eV on average and by at most 0.74, nearly always binding too strongly. Other functionals' values weren't checked against measurements. Levels in wide-gap oxides and nitrides are probably less sure, since they move with the share of exact exchange. The large cell moved about 95% of r²SCAN's levels and bindings by 0.09 eV or less, though it tends to move a layered host's further. Searching 61 defects again, with three times the random moves, found a lower state in HSE06 for 5 of them, by 0.2 to 0.5 eV, and at 7 of 183 stable charges.", "definitions": "The two parts are nearest neighbours of their kinds of site, and an interstitial lies beside its partner or on an atom beside it. A binding energy is the separate parts' energy less the pair's, so it's positive where they attract. At a fixed charge the parts share it in the cheapest way that their counted states allow, which may leave a hole (h⁺) or an electron (e⁻) to the crystal. At a given Fermi level each has its own stable charge, and electrons come and go at that level. A neutral defect is the lowest of its neutral state and its charged ones with their carriers given to the crystal, at the band's edge or self-trapped. Each charge has the lowest sites, shape and spin that were found for it, so a level may join states on unlike sites. Levels are thermodynamic. Stable charges, structures and unlabelled values are HSE06's. A level at or just beyond an edge is of a localised state, and may lie inside the real gap, above all where HSE06's is too narrow. Another functional's values are for the same charges, from its own valence band, and may lie outside its own gap. They're left out where no such state was obtained in it, or its lowest isn't counted. A state isn't counted if a carrier has over 30% of its weight spread on the far half of the atoms, so shallow, hydrogen-like levels are missing, and such a donor or acceptor shows as charged across the gap. Nor is one in which the host breaks down at an extreme charge, by joining its anions with more holes than the parts bring or by further atoms leaving their sites, though most that have a milder charge's shape do count, as do most pairs with v_O at +2. Such states weren't searched in full. A state's energy is its cell's less the perfect cell's, with its electrons exchanged at the valence band's top and no reservoir for its atoms. Its nearest atoms are in Å from its middle. An atom's moment is the spin in its share of the cell, which can be a neighbour's dangling bond's. A small v is a vacancy.", "notes_with_values_in_HSE06_unless_they_name_another_method": ["Some of these results are doubtful; see the notes after them."], "band_gap_eV": {"HSE06": 2.03, "r2SCAN": 0.79}, "binding_energies": {"at_fixed_charge": [{"reaction": "Cl_O(+1) + H_i(+1) → Cl_O–H_i(+2)", "binding_eV": {"HSE06": 0.14}}, {"reaction": "Cl_O(+1) + H_i(0) → Cl_O–H_i(+1)", "binding_eV": {"HSE06": 0.66, "r2SCAN": 1.0, "r2SCAN_in_the_large_cell": 1.0}}, {"reaction": "Cl_O(0) + H_i(0) → Cl_O–H_i(0)", "binding_eV": {"HSE06": 1.66, "r2SCAN": 1.14, "r2SCAN_in_the_large_cell": 1.1}}, {"reaction": "Cl_O(-1) + H_i(0) → Cl_O–H_i(-1)", "binding_eV": {"HSE06": 1.09, "r2SCAN": 0.74, "r2SCAN_in_the_large_cell": 0.83}}, {"reaction": "Cl_O(-1) + H_i(-1) → Cl_O–H_i(-2)", "binding_eV": {"HSE06": 0.72, "r2SCAN": 0.63, "r2SCAN_in_the_large_cell": 0.69}}], "by_fermi_level_in_HSE06": [{"fermi_level": "the valence band's top", "reaction": "Cl_O(+1) + H_i(+1) → Cl_O–H_i(+2)", "binding_eV": {"HSE06": 0.14}}, {"fermi_level": "mid-gap", "reaction": "Cl_O(+1) + H_i(0) + e⁻ → Cl_O–H_i(0)", "binding_eV": {"HSE06": 1.28}}, {"fermi_level": "the conduction band's bottom", "reaction": "Cl_O(-1) + H_i(-1) → Cl_O–H_i(-2)", "binding_eV": {"HSE06": 0.72}}], "between_neutral_defects_in_HSE06": {"binding_eV": {"HSE06": 1.66}, "with_their_carriers_in_the_crystal": []}}, "stable_charges_in_HSE06": [2, 1, 0, -1, -2], "charge_transition_levels": [{"transition": "(+2/+1)", "above_valence_band_eV": {"HSE06": 0.17}, "below_conduction_band_in_HSE06_eV": 1.86}, {"transition": "(+1/0)", "above_valence_band_eV": {"HSE06": 0.39, "r2SCAN": -0.12, "r2SCAN_in_the_large_cell": -0.11}, "below_conduction_band_in_HSE06_eV": 1.64}, {"transition": "(0/-1)", "above_valence_band_eV": {"HSE06": 1.72, "r2SCAN": 0.8, "r2SCAN_in_the_large_cell": 0.82}, "below_conduction_band_in_HSE06_eV": 0.31}, {"transition": "(-1/-2)", "above_valence_band_eV": {"HSE06": 1.92, "r2SCAN": 0.96, "r2SCAN_in_the_large_cell": 1.01}, "below_conduction_band_in_HSE06_eV": 0.11}], "parts_alone": {"Cl_O": {"stable_charges_in_HSE06": [1, -1], "charge_transition_levels": [{"transition": "(+1/-1)", "above_valence_band_eV": {"HSE06": 1.27, "r2SCAN": 0.21, "r2SCAN_in_the_large_cell": 0.27}, "below_conduction_band_in_HSE06_eV": 0.76}], "levels_of_metastable_charges_between": [{"transition": "(+1/0)", "above_valence_band_eV": {"HSE06": 1.39, "r2SCAN": 0.02, "r2SCAN_in_the_large_cell": -0.01}, "below_conduction_band_in_HSE06_eV": 0.64}, {"transition": "(0/-1)", "above_valence_band_eV": {"HSE06": 1.14, "r2SCAN": 0.4, "r2SCAN_in_the_large_cell": 0.55}, "below_conduction_band_in_HSE06_eV": 0.89}]}, "H_i": {"stable_charges_in_HSE06": [1, 0, -1], "charge_transition_levels": [{"transition": "(+1/0)", "above_valence_band_eV": {"HSE06": 0.7, "r2SCAN": 0.11, "r2SCAN_in_the_large_cell": 0.11}, "below_conduction_band_in_HSE06_eV": 1.33}, {"transition": "(0/-1)", "above_valence_band_eV": {"HSE06": 1.55, "r2SCAN": 0.84, "r2SCAN_in_the_large_cell": 0.87}, "below_conduction_band_in_HSE06_eV": 0.48}]}}, "states": [{"method": "HSE06", "charge": 2, "stable_for_fermi_levels_eV": [0.0, 0.17], "net_spin_μB": 0, "structure": "One Cu lies between the sites, with 1 O at 2.00 Å, 1 Cl at 2.19 Å and 5 Cu at 2.35 to 2.50 Å. One Cl lies 0.60 Å from a 4-fold site of O, with 4 Cu at 2.19 to 2.33 Å and 1 H at 2.20 Å. One H lies between the sites, with 1 O at 0.96 Å. A 2-fold site of Cu is empty, 2.36 Å from the Cu, 1.45 Å from the Cl and 0.78 Å from the H.", "energy_eV": {"HSE06": -528.972}, "of_which_Kumagai_Oba_correction_eV": 0.886, "nearest_atoms": ["Cu -0.05 -1.76 0.01", "Cl 0.87 0.10 0.71", "H -0.64 1.08 -0.55", "O -1.19 1.61 -1.14", "O -1.27 -2.69 -1.27", "Cu 1.92 0.52 2.62", "Cu 2.36 -1.26 -0.26", "Cu -0.08 -1.19 2.40", "Cu -0.31 -4.07 -0.34", "Cu -2.35 2.72 -0.15", "Cu -0.13 2.71 -2.25", "Cu -2.27 0.54 -2.26", "Cu -2.50 -1.64 -0.27", "Cu -0.24 -1.67 -2.47"], "next_state_found": {"method": "HSE06", "higher_by_eV": {"HSE06": 1.07}, "net_spin_μB": 0, "structure": "One Cl lies between the sites, with 5 Cu at 2.19 to 2.71 Å, 1 H at 2.73 Å and 1 O at 2.81 Å. One H lies between the sites, with 3 Cu at 1.65 to 1.67 Å. A 4-fold site of O is empty, 1.35 Å from the Cl and 1.52 Å from the H. Those two atoms are 2.73 Å apart. Of the host's other atoms, these have drawn together: Cu–Cu from 3.00 to 2.45 Å and Cu–Cu from 3.00 to 2.50 Å."}}, {"method": "HSE06", "charge": 1, "stable_for_fermi_levels_eV": [0.17, 0.39], "net_spin_μB": 1, "structure": "One Cu lies between the sites, with 1 O at 2.05 Å, 1 Cl at 2.15 Å, 5 Cu at 2.43 to 2.54 Å and 1 H at 2.58 Å. One Cl lies between the sites, with 1 H at 1.95 Å and 4 Cu at 2.15 to 2.68 Å. One H lies between the sites, with 1 O at 0.97 Å. A 4-fold site of O is empty, 1.56 Å from the Cu, 1.40 Å from the Cl and 2.97 Å from the H. A 2-fold site of Cu is empty, 1.72 Å from the Cu, 1.01 Å from the Cl and 1.13 Å from the H. The two empty sites are 1.84 Å apart. Of the host's other atoms, these have drawn together: Cu–Cu from 3.00 to 2.48 Å, Cu–Cu from 3.00 to 2.49 Å and Cu–Cu from 3.00 to 2.47 Å. No atom near it has a moment of 0.1 μB.", "energy_eV": {"HSE06": -528.8}, "of_which_Kumagai_Oba_correction_eV": 0.243, "nearest_atoms": ["Cu -0.20 -1.34 -0.15", "Cl 0.45 0.61 0.47", "H -0.82 1.04 -0.94", "O -1.42 1.55 -1.51", "Cu 1.97 -0.27 2.02", "Cu 2.06 -2.10 0.35", "Cu 0.31 -2.09 2.11", "O -1.25 -2.74 -1.22", "Cu -2.41 2.55 -0.25", "Cu -0.28 2.64 -2.53", "Cu -2.47 0.37 -2.50", "Cu -2.59 -1.82 -0.26", "Cu -0.31 -1.80 -2.56", "Cu -0.19 -3.88 -0.15"], "next_state_found": {"method": "HSE06", "higher_by_eV": {"HSE06": 0.25}, "net_spin_μB": 1, "structure": "One Cu lies between the sites, with 1 Cl at 2.27 Å, 6 Cu at 2.33 to 2.68 Å, 1 O at 2.59 Å and 1 H at 3.00 Å. One Cl lies between the sites, with 1 H at 1.98 Å and 4 Cu at 2.23 to 2.68 Å. One Cu lies between the sites, with 1 O at 1.89 Å and 5 Cu at 2.33 to 2.52 Å. One H lies between the sites, with 1 O at 0.97 Å. A 4-fold site of O is empty, 1.38 Å from the Cu, 1.28 Å from the Cl and 2.64 Å from the Cu. A 2-fold site of Cu is empty, 1.27 Å from the Cu, 2.95 Å from the Cl and 1.07 Å from the Cu. A 2-fold site of Cu is empty, 2.14 Å from the Cu, 1.11 Å from the Cl and 3.87 Å from the Cu. Of the host's other atoms, these have drawn together: Cu–Cu from 4.25 to 2.74 Å and Cu–Cu from 3.00 to 2.46 Å. Its largest moments, in μB, are 0.24 on Cu and 0.10 on Cu."}}, {"method": "HSE06", "charge": 0, "stable_for_fermi_levels_eV": [0.39, 1.72], "net_spin_μB": 0, "structure": "One Cu lies between the sites, with 1 O at 1.95 Å, 1 Cl at 2.18 Å and 2 Cu at 2.42 to 2.54 Å. One H lies between the sites, with 3 Cu at 1.56 to 1.63 Å. One Cl lies between the sites, with 5 Cu at 2.18 to 2.73 Å and 1 H at 2.78 Å. A 2-fold site of Cu is empty, 1.07 Å from the Cu, 3.39 Å from the H and 1.11 Å from the Cl. A 4-fold site of O is empty, 2.63 Å from the Cu, 1.56 Å from the H and 1.32 Å from the Cl. The two empty sites are 1.84 Å apart.", "energy_eV": {"HSE06": -528.407}, "of_which_Kumagai_Oba_correction_eV": 0, "nearest_atoms": ["Cu -1.64 -0.57 0.77", "H 1.22 1.38 -1.41", "Cl 0.51 -0.57 0.45", "Cu -0.25 1.71 -1.77", "Cu 1.50 1.66 0.16", "Cu 1.52 -0.19 -1.75", "O -1.95 -1.99 2.08", "O 2.75 2.67 -2.72", "Cu 1.67 3.73 -1.62", "Cu -2.76 1.57 0.58", "Cu 1.67 1.58 -3.79", "Cu 3.72 1.55 -1.58", "Cu -2.71 -0.59 -1.53"], "next_state_found": {"method": "HSE06", "higher_by_eV": {"HSE06": 0.04}, "net_spin_μB": 0, "structure": "One Cu lies between the sites, with 1 Cl at 2.18 Å, 6 Cu at 2.31 to 2.79 Å, 1 H at 2.60 Å and 1 O at 2.68 Å. One Cl lies between the sites, with 1 H at 1.90 Å, 4 Cu at 2.18 to 2.64 Å and 1 O at 2.77 Å. One H lies between the sites, with 1 O at 0.98 Å. A 4-fold site of O is empty, 1.21 Å from the Cu, 1.91 Å from the Cl and 3.17 Å from the H. A 2-fold site of Cu is empty, 1.50 Å from the Cu, 1.01 Å from the Cl and 1.34 Å from the H. The two empty sites are 1.84 Å apart. Of the host's other atoms, these have drawn together: Cu–Cu from 3.00 to 2.45 Å, Cu–Cu from 3.00 to 2.49 Å and Cu–Cu from 3.00 to 2.44 Å."}}, {"method": "HSE06", "charge": -1, "stable_for_fermi_levels_eV": [1.72, 1.92], "net_spin_μB": 1, "structure": "One H lies between the sites, with 3 Cu at 1.65 to 1.71 Å. One Cl lies between the sites, with 6 Cu at 2.23 to 2.81 Å and 1 O at 2.78 Å. A 4-fold site of O is empty, 1.53 Å from the H and 1.54 Å from the Cl. Those two atoms are 2.93 Å apart. Of the host's other atoms, these have drawn together: Cu–Cu from 3.00 to 2.48 Å, Cu–Cu from 3.00 to 2.46 Å and Cu–Cu from 3.00 to 2.47 Å. Its largest moments, in μB, are 0.24 on Cu, 0.22 on Cu, 0.10 on Cu and 0.10 on Cu.", "energy_eV": {"HSE06": -526.689}, "of_which_Kumagai_Oba_correction_eV": 0.106, "nearest_atoms": ["H 0.05 1.02 -1.06", "Cl 0.26 -0.99 1.06", "Cu 0.60 -0.51 -1.32", "Cu 0.63 1.30 0.47", "Cu -1.64 0.81 -0.88", "Cu -1.96 -0.94 0.85", "Cu 0.85 3.28 -1.18", "Cu 0.85 1.16 -3.32", "Cu 1.04 -1.34 3.42", "Cu 1.01 -3.41 1.25", "Cu -3.50 0.98 0.98", "Cu -3.53 -0.99 -1.05"], "next_state_found": {"method": "HSE06", "higher_by_eV": {"HSE06": 0.65}, "net_spin_μB": 1, "structure": "One Cu lies between the sites, with 1 H at 1.63 Å, 1 O at 1.94 Å, 1 Cl at 2.22 Å and 2 Cu at 2.47 to 2.48 Å. One O lies between the sites, with 5 Cu at 1.84 to 2.37 Å. One Cl lies between the sites, with 5 Cu at 2.22 to 2.80 Å. One H lies between the sites, with 4 Cu at 1.57 to 1.76 Å. A 4-fold site of O is empty, 2.40 Å from the Cu, 4.96 Å from the O and 4.48 Å from the Cl. A 4-fold site of O is empty, 2.62 Å from the Cu, 1.48 Å from the O and 1.52 Å from the Cl. A 2-fold site of Cu is empty, 1.20 Å from the Cu, 3.29 Å from the O and 1.03 Å from the Cl. Of the host's other atoms, these have drawn together: Cu–Cu from 3.00 to 2.49 Å, Cu–Cu from 3.00 to 2.51 Å, Cu–Cu from 3.00 to 2.51 Å and Cu–Cu from 3.00 to 2.41 Å. Its largest moments, in μB, are 0.14 on Cu."}}, {"method": "HSE06", "charge": -2, "stable_for_fermi_levels_eV": [1.92, 2.03], "net_spin_μB": 0, "structure": "One O lies between the sites, with 5 Cu at 1.86 to 2.32 Å. One Cl lies between the sites, with 5 Cu at 2.22 to 2.64 Å and 1 O at 2.82 Å. One H lies between the sites, with 4 Cu at 1.55 to 1.74 Å. A 4-fold site of O is empty, 4.95 Å from the O, 4.81 Å from the Cl and 1.71 Å from the H. A 4-fold site of O is empty, 1.56 Å from the O, 1.54 Å from the Cl and 2.56 Å from the H. The two empty sites are 4.25 Å apart. Of the host's other atoms, these have drawn together: Cu–Cu from 3.00 to 2.49 Å, Cu–Cu from 3.00 to 2.51 Å, Cu–Cu from 3.00 to 2.51 Å and Cu–Cu from 3.00 to 2.38 Å.", "energy_eV": {"HSE06": -524.769}, "of_which_Kumagai_Oba_correction_eV": 0.534, "nearest_atoms": ["O 1.03 -1.02 1.68", "Cl -1.08 1.09 1.52", "H 0.09 -0.11 -1.35", "Cu 0.86 0.96 -2.47", "Cu -0.98 -0.90 -2.48", "Cu 0.82 -0.82 -0.19", "Cu -0.94 0.93 -0.69", "Cu 0.77 -0.82 -4.24", "Cu -0.91 0.87 -4.25", "Cu -0.64 -1.37 2.40", "Cu 1.37 0.65 2.41", "Cu 3.22 -1.22 2.33", "Cu 1.22 -3.24 2.35", "Cu -1.19 3.36 2.56", "Cu -3.35 1.17 2.58"], "next_state_found": {"method": "HSE06", "higher_by_eV": {"HSE06": 0.09}, "net_spin_μB": 0, "structure": "One O lies between the sites, with 5 Cu at 1.85 to 2.35 Å. One Cl lies between the sites, with 5 Cu at 2.21 to 2.67 Å and 1 O at 2.83 Å. One H lies between the sites, with 4 Cu at 1.55 to 1.87 Å. A 4-fold site of O is empty, 1.59 Å from the O, 1.54 Å from the Cl and 2.34 Å from the H. A 4-fold site of O is empty, 5.21 Å from the O, 2.91 Å from the Cl and 2.86 Å from the H. The two empty sites are 3.68 Å apart. Of the host's other atoms, these have drawn together: Cu–Cu from 3.00 to 2.41 Å, Cu–Cu from 3.00 to 2.40 Å, Cu–Cu from 3.00 to 2.48 Å, Cu–Cu from 3.00 to 2.45 Å and Cu–Cu from 3.00 to 2.45 Å, and 1 more pairs."}}, {"method": "HSE06", "charge": -4, "stable_for_fermi_levels_eV": null, "net_spin_μB": 0, "structure": "One O lies between the sites, with 1 H at 0.98 Å and 3 Cu at 1.90 to 2.03 Å. One Cu lies between the sites, with 2 O at 1.88 to 1.90 Å, 1 H at 2.27 Å, 1 Cl at 2.46 Å and 3 Cu at 2.49 to 2.55 Å. One Cl lies between the sites, with 1 H at 2.41 Å, 7 Cu at 2.46 to 3.16 Å and 2 O at 2.93 to 2.99 Å. One H lies between the sites, with 1 O at 0.98 Å. A 2-fold site of Cu is empty, 2.16 Å from the O, 1.25 Å from the Cu and 1.21 Å from the Cl. A 4-fold site of O is empty, 2.04 Å from the O, 2.52 Å from the Cu and 4.62 Å from the Cl. A 4-fold site of O is empty, 2.26 Å from the O, 2.81 Å from the Cu and 1.51 Å from the Cl. Of the host's other atoms, these have drawn together: Cu–Cu from 3.00 to 2.46 Å, Cu–Cu from 3.00 to 2.37 Å, Cu–Cu from 3.00 to 2.48 Å, Cu–Cu from 3.00 to 2.46 Å and Cu–Cu from 3.00 to 2.44 Å, and 6 more pairs.", "energy_eV": {"HSE06": -518.595}, "of_which_Kumagai_Oba_correction_eV": 2.348}], "search": {"charges_tried": [-4, -3, -2, -1, 0, 1, 2, 3, 4], "r2SCAN_relaxations_in_the_small_cell": 627, "r2SCAN_relaxations_in_the_main_cell": 72, "HSE06_relaxations": 25}, "host_crystal": {"lattice": "relaxed in r²SCAN", "primitive_cell_Å": ["4.2457 0.0000 0.0000", "0.0000 4.2457 0.0000", "0.0000 0.0000 4.2457"], "atoms_Å": ["Cu 0.0000 0.0000 0.0000", "Cu 0.0000 2.1228 2.1228", "Cu 2.1228 2.1228 0.0000", "Cu 2.1228 0.0000 2.1228", "O 1.0614 1.0614 1.0614", "O 3.1842 3.1842 3.1842"], "static_permittivity_in_r2SCAN_xx_yy_zz": [9.2, 9.2, 9.2], "supercells": {"small": {"atoms": 72, "nearest_image_Å": 10.4}, "main": {"atoms": 120, "nearest_image_Å": 12.7, "matrix": [[-2, 1, 2], [2, -2, 1], [2, 1, 2]], "k_point": [0.23, -0.23, 0.25]}, "large": {"atoms": 240, "nearest_image_Å": 15.9}}}, "notes_on_the_results": {"notes_with_values_in_HSE06_unless_they_name_another_method": ["Cl_O(-1) has more of the host's atoms off their sites than at +1, so its further carriers may be held by the rearranged host as much as by the defect.", "H_i(-1) has more of the host's atoms off their sites than at +1, so its further carriers may be held by the rearranged host as much as by the defect."]}, "run_times": ["search of many r²SCAN relaxations, four at a time, in the small cell, 13 runs (72 to 73 atoms): 1,555 to 4,478 s each on 16 vCPUs (AMD EPYC).", "r²SCAN relaxation, in the main cell, 73 runs: 57 to 451 s each on 8 vCPUs (AMD EPYC, Intel Xeon).", "HSE06 band edges, in the primitive cell (6 atoms): 10 s on 32 vCPUs (AMD EPYC).", "r²SCAN band edges, in the primitive cell, 2 runs (6 atoms): 4 to 7 s each on 32 vCPUs (AMD EPYC).", "HSE06 relaxation, in the main cell, 26 runs: 5 to 28 s each on one H100.", "r²SCAN relaxation, in the large cell, 6 runs: 5 to 13 s each on one H100."]}